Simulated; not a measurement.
{"formula": "GdWN3", "space_group": "P2_1/m", "property": "effective masses", "method": {"name": "r²SCAN without spin–orbit coupling or phonons, as the bare bands' conductivity masses, averaged over each edge's carriers at 300 K", "program": "The DFT code and BoltzTraP2 26.3.1", "known_error": "We have no test on magnets, whose masses depend strongly on the functional."}, "notes": ["A carrier's mass is the harmonic mean over directions.", "The distance to the next band is the least at one k-point, among the states within 0.1 eV of the edge.", "The moments are held in their order, which a real crystal may have lost at 300 K. Another order, even of nearly the same energy, can halve or double a heavy mass.", "The remaining notes are on the crystal's structure and ground state.", "The gap in r²SCAN is typically 20 to 30% too narrow, by our tests.", "r²SCAN can choose the wrong magnetic order, or give one to a crystal that really has none."], "caution": "The crystal's structure or ground state is in some doubt; see the notes after the results.", "structure": {"cell": {"a": 5.642, "b": 3.718, "c": 8.023, "beta": 109.98}, "sites": [["Gd", "2e", 0.2248, 0.25, 0.183], ["W", "2e", 0.1557, 0.25, 0.6725], ["N", "2e", 0.0703, 0.25, 0.8762], ["N", "2e", 0.4917, 0.25, 0.7332], ["N", "2e", 0.9849, 0.25, 0.3905]], "relaxed_in": "r²SCAN", "starting_structure": "a calculated one from the Open Quantum Materials Database"}, "values": {"electron_mass_mₑ": 1.1, "electron_masses_by_direction_mₑ": {"along b": 0.9, "at 14° from [101]": 0.98, "at 7° from [10−1]": 1.6}, "electron_density_of_states_mass_mₑ": 1.0, "effective_density_of_conduction_states_at_300_K_per_cm3": 2.7e+19, "distance_to_the_next_conduction_band_of_its_spin_eV": 0.49, "hole_mass_mₑ": 1.1, "hole_masses_by_direction_mₑ": {"at 8° from the normal to the ab plane": 0.53, "along b": 1.4, "at 8° from a": 5.2}, "hole_density_of_states_mass_mₑ": 2.9, "effective_density_of_valence_states_at_300_K_per_cm3": 1.2e+20, "distance_to_the_next_valence_band_of_its_spin_eV": 0.0}, "ground_state": {"method": "r²SCAN", "program": "dft", "energy_above_hull_meV_per_atom": 8, "magnetic_order": "antiferromagnetic"}, "notes_on_the_results": {"notes": ["The magnetic cell is twice as large as the crystal's primitive cell. That folds the bands, so the next band can be the same one, brought from another wavevector.", "The remaining notes are on the crystal's structure and ground state.", "The crystal lies 8 meV per atom above another structure of this formula, one built by analogy with a form of YWN₃, in space group C2/c."]}, "run_times": {"this_property": ["r²SCAN single point with band energies, 6 runs (20 atoms, 144 k-points, spin-polarised): from 20 s (bands at 82 k-points) to 3.2 min (bands at 320 k-points) on 16 vCPUs, summing to 10 min.", "BoltzTraP2, band interpolation and Boltzmann transport (20 atoms, 12 bands, 607 irreducible k-points): 8 s on 4 vCPUs (AMD EPYC).", "Together these used 2.8 vCPU-hours."]}}